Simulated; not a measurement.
{"formula": "In2SiF8", "space_group": "C2/m", "property": "relaxed structure and formation energy", "method": {"name": "r²SCAN+rVV10", "program": "dft", "known_error": "On layered crystals in our tests, it missed measured formation enthalpies by 0.08 eV per atom and volumes by 1.9% on average; but in 131 F-rich crystals, r²SCAN+rVV10, mostly without a U, made every volume smaller than the measured one, by 6% on average. Its competing phases and elements may have used any of our builds. Put on one zero, their energies agreed within 0.13 meV per atom in nine of ten, but about one magnetic run in fifty ended in another state."}, "notes": ["A learned potential took the relaxation's first steps, and DFT finished it. No distortion of lower symmetry was looked for, except any that an order of spins or orbitals brings, so the crystal may be unstable against one.", "The hull is built from a list of measured and predicted phases of these elements, in the same method. Most of those were relaxed by a learned potential and then loosely by DFT, which in a few left the potential's cell as it was.", "A label such as F1 counts that element's sites, in the structure's order.", "The formation energy is relative to fcc In, diamond Si and F₂ molecules.", "Our list of phases has no other structure of this formula, so none was compared.", "The gap of a halide in r²SCAN+rVV10 is typically 25 to 35% too narrow, by our tests."], "values": {"formation_energy_eV_per_atom": -2.861, "energy_above_hull_meV_per_atom": 82, "cohesive_energy_eV_per_atom": 4.42, "band_gap_eV": 2.48, "gap_is_direct": false, "least_direct_gap_eV": 2.62, "density_g_per_cm3": 4.3, "volume_Å3_per_atom": 14.39, "magnetic_order": "none", "dimensions_of_bonding": 3, "is_polar": false, "nearest_neighbours_Å": {"Si–F": 1.68, "In–F": 2.03}, "neighbours": {"In": "6 F (1 at 2.03 and 5 at 2.31 to 2.49 Å) and 1 In at 2.64 Å", "Si": "6 F (4 at 1.68 and 2 at 1.73 Å) [SiF₆ octahedron, angles 86 to 94°]", "F1": "1 Si at 1.73 Å and 1 In at 2.31 Å (Si–F–In 126°)", "F2": "3 In (1 at 2.03 and 2 at 2.49 Å)", "F3": "1 Si at 1.68 Å and 1 In at 2.33 Å (Si–F–In 104°)"}, "shortest_distances_of_other_pairs_Å": {"In–Si": 3.2}, "lowest_mixture_of_other_formulas": [{"formula": "In2SiF6", "space_group": "Fmmm", "share_of_atoms": 0.409, "formation_energy_eV_per_atom": -2.779, "structure_is_by_analogy": true}, {"formula": "InF3", "space_group": "Pnma", "share_of_atoms": 0.364, "formation_energy_eV_per_atom": -2.841, "structure_is_by_analogy": true}, {"formula": "SiF4", "space_group": "I-43m", "share_of_atoms": 0.227, "formation_energy_eV_per_atom": -3.401, "structure_is_from": "the Materials Project"}], "energy_above_that_mixture_meV_per_atom": 82}, "structure": {"cell": {"a": 10.659, "b": 4.746, "c": 6.274, "beta": 94.14}, "sites": [["In", "4i", 0.1226, 0, 0.48], ["Si", "2a", 0, 0, 0], ["F", "4i", 0.1287, 0, 0.848], ["F", "4i", 0.3122, 0, 0.4648], ["F", "8j", 0.0715, 0.2428, 0.1621]], "relaxed_in": "r²SCAN+rVV10", "before_relaxation": {"source": "a calculated one from the Alexandria database", "space_group": "C2/m", "cell": {"a": 10.938, "b": 4.892, "c": 6.376, "beta": 93.7}, "sites": [["In", "4i", 0.1222, 0, 0.479], ["Si", "2a", 0, 0, 0], ["F", "4i", 0.1269, 0, 0.8472], ["F", "4i", 0.3095, 0, 0.4654], ["F", "8j", 0.0699, 0.2397, 0.1616]]}}, "notes_on_the_results": {"notes": ["Through its 6 F, In shares edges with 2 In and 1 Si, and corners with 2 In (In–F–In 145°) and 1 Si. Through its 6 F, Si shares edges with 2 In, and corners with 2 In.", "The InF₃ in the mixture lies 9 meV per atom below a measured form, which is in space group R-3c (COD 1535574).", "No moments survive from a start with parallel spins.", "The band gap is indirect, from a point near k = (0.08, 0.53, −0.5) to the zone-boundary point k = (1, 0, 0). The least direct gap lies at the zone-boundary point k = (1, 0, −0.5). Here k is in the reciprocal axes of the conventional cell."]}, "run_times": {"relaxation_and_ground_state": ["The learned potential PET-MAD, first guess at the structure, which DFT may not use (11 atoms): 11 s on 4 vCPUs (AMD EPYC).", "r²SCAN+rVV10 single point (11 atoms, 60 k-points, spin-polarised): 8 s on 4 vCPUs (AMD EPYC).", "r²SCAN+rVV10 relaxation, 2 runs (11 atoms): 7 s (240 k-points, 2 steps) and 8 s (60 k-points, 7 steps) on 16 vCPUs (AMD EPYC).", "r²SCAN+rVV10 single point with band energies (11 atoms, 60 k-points, bands at 112 k-points): 6 s on 16 vCPUs (AMD EPYC).", "r²SCAN+rVV10 single point with band energies (11 atoms, 60 k-points, bands at 37 k-points): 8 s on 4 vCPUs (AMD EPYC).", "Together these used 7.4 vCPU-minutes."]}}